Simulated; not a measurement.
{"material": "amorphous SiO₂/largely crystalline HfO₂ with an oxide layer of 75% Y and 25% La", "family": "dipole layers between amorphous silica and largely crystalline hafnia", "design": {"dopant": "Y", "codopant": "La", "share": 25}, "added_cations_1e14_per_cm2": {"La": 1.81, "Y": 5.44}, "method": "Learned potentials made this structure. NEP89 quenched the two films, and PET-MAD relaxed them, and then, with every mass set to 25 u, melted the middle of the stack at 5000 K, held it at 3200 K for 4.5 ps, cooled it to 1400 K in 9 ps and then to 100 K, and relaxed it. r²SCAN at 500 eV (PAW, Γ point, dipole correction) then relaxed it for up to 12 steps, towards 0.12 eV/Å. Atoms tagged 0 stayed where the potentials put them, and those tagged 2 moved as one body. The undoped stacks' and crystalline oxides' values were calculated beforehand in the DFT code, with the same PAW files. A threshold shift is the vacuum step of a blank, which is the same stack with a layer of HfO₂, less this stack's.", "check_against_measurements": "This method missed its check: for six elements, differences between mean shifts were 0.32 V off, where 0.25 was allowed and predicting no change gives 0.44. That supports a large change's direction, and not its size. The other quantities are unchecked. Measured with Y alone, in other stacks: −0.14 V for 0.1 nm of its oxide, and −0.22 V for 0.7 nm (Zheng et al., IEEE Transactions on Electron Devices, 2022).", "limits": "There is no silicon channel, gate metal or fixed charge, and the layer was put at the interface by hand. The potentials have no explicit long-range electrostatics. PET-MAD's energies favour large dipoles more than r²SCAN's do, so it probably exaggerates differences between layers. The slab's free faces can set its gap. The melt's height is fixed by an assumed volume for each oxide, which the added thickness mostly repeats.", "note": "This is one small glass. Its step scatters from glass to glass by 0.6 to 1.2 V, depending on the layer, so only the mean of many is a prediction. A state's shares are as the DFT code divides it among the atoms, and another division would give other shares.", "zero_of_the_shifts": "The blank only adds HfO₂ to HfO₂, which should shift nothing, yet its vacuum step lies 0.26 ± 0.05 V from that of the stack with no layer, for an unknown cause. So the zero of these shifts is unsure by about that much, and those from the blank were mostly more negative than the measured ones.", "threshold_shift_of_all_cells_V": {"mean": -0.357, "standard_error": 0.072, "cells": 128, "mean_from_the_stack_with_no_layer": -0.092}, "r2SCAN": {"vacuum_step_hafnia_less_silica_eV": -0.83, "slab_gap_eV": 4.425, "highest_filled_state_shares": {"O": 0.95, "Si": 0.0, "Hf": 0.05, "Y": 0.0, "La": 0.0}, "lowest_empty_state_shares": {"O": 0.42, "Si": 0.01, "Hf": 0.47, "Y": 0.06, "La": 0.04}, "threshold_shift_V": -0.86, "largest_force_left_eV_per_angstrom": 0.098, "dopants": {"La": {"effective_coordination_number": 5.41, "oxygen_bond_angstrom": 2.477, "share_of_its_oxygens_on_Si": 0.62, "share_of_its_oxygens_on_Hf": 0.38}, "Y": {"effective_coordination_number": 5.43, "oxygen_bond_angstrom": 2.279, "share_of_its_oxygens_on_Si": 0.54, "share_of_its_oxygens_on_Hf": 0.54}}, "Si_O_Si_bridges": 40, "oxygens_on_one_Si": 16, "O_O_bonds": 0}, "structure_from_the_learned_potentials": {"cell_angstrom": [10.5, 10.5, 29.0], "elements": "O O O O O O O O O Si O O Si Si O Si Si Si O O O O O O O Si O O O O O Si O O O O O O O O O O Si Si Si O Si O O O Si O O O Si Si O O Si Si Si O Si O Si Si O O Si O Si Si O Hf O O O O O O O Hf Hf O O O Hf Hf O Hf O O O Hf Hf O Hf O O O Hf O O O O O O Hf O O O O Hf O O Hf O Hf Hf O O O O Hf O Hf O O O O O Hf O Hf Hf O Hf Hf O Hf O Hf O O O O O Y O La O Y Y La Y Y O O O Y O O O O", "tags": "10010001001010111010110111011000110111100011001000000010111011111011000022212112122111212112221111111212121121222111112212211211122222122122212211111111111111111111", "positions_angstrom": [[2.711, 2.676, 9.922], [7.977, 2.748, 6.746], [0.426, 9.484, 7.328], [5.643, 9.014, 13.37], [2.584, 2.646, 5.618], [4.185, 0.449, 6.08], [9.515, 9.741, 5.142], [1.624, 5.669, 9.807], [2.039, 4.202, 7.645], [7.746, 1.691, 7.941], [0.153, 9.762, 12.239], [6.371, 1.012, 7.485], [2.484, 1.185, 9.36], [0.568, 9.525, 5.702], [2.474, 5.518, 14.54], [5.365, 5.194, 9.591], [1.208, 5.131, 11.314], [9.56, 9.828, 8.116], [6.51, 10.349, 10.105], [1.297, 8.131, 5.204], [8.519, 6.104, 10.046], [3.861, 0.383, 9.607], [8.597, 4.931, 5.504], [7.51, 5.051, 12.397], [7.502, 2.205, 9.445], [3.592, 3.296, 11.152], [0.085, 3.268, 6.116], [3.535, 7.481, 13.031], [6.02, 6.342, 10.606], [8.351, 9.051, 7.36], [9.152, 0.88, 7.946], [5.559, 10.349, 6.738], [3.921, 2.144, 12.208], [1.13, 6.444, 12.369], [2.138, 6.81, 7.38], [1.21, 0.635, 10.278], [9.798, 9.386, 9.648], [6.904, 1.809, 11.948], [10.415, 4.234, 11.511], [9.245, 4.48, 8.088], [2.243, 1.184, 7.771], [7.773, 6.522, 7.456], [7.543, 6.285, 11.347], [4.279, 8.903, 12.509], [9.147, 3.828, 6.58], [1.614, 5.299, 5.322], [3.635, 4.264, 14.691], [8.038, 7.598, 5.119], [1.598, 0.23, 5.369], [6.657, 4.666, 8.715], [1.607, 3.85, 6.126], [4.051, 5.562, 8.638], [10.165, 6.702, 6.484], [6.602, 9.758, 5.598], [7.416, 1.092, 10.624], [1.216, 6.734, 6.045], [9.136, 10.414, 14.915], [1.651, 3.532, 17.87], [5.036, 9.768, 9.603], [2.69, 1.112, 6.201], [2.117, 6.884, 13.601], [3.352, 10.162, 12.921], [10.325, 10.392, 10.812], [4.56, 8.801, 10.847], [10.124, 1.254, 14.92], [8.066, 5.465, 8.636], [4.905, 3.982, 10.55], [9.023, 0.892, 11.001], [8.619, 6.443, 6.083], [5.19, 9.317, 7.969], [2.451, 5.576, 8.393], [8.099, 9.102, 5.749], [5.546, 3.901, 22.064], [4.077, 7.402, 23.451], [2.781, 2.155, 23.826], [4.307, 3.533, 18.743], [5.223, 9.151, 23.877], [6.778, 5.564, 20.328], [6.498, 9.624, 17.391], [8.076, 3.903, 21.874], [5.675, 2.048, 16.044], [6.663, 5.651, 22.355], [1.412, 2.154, 22.351], [1.897, 2.088, 20.174], [8.808, 5.693, 18.855], [1.553, 5.632, 20.216], [1.414, 9.153, 22.349], [7.479, 2.826, 16.336], [10.475, 2.151, 23.878], [2.906, 0.208, 19.751], [9.595, 2.832, 19.198], [2.782, 9.156, 23.824], [2.78, 5.657, 23.825], [4.077, 0.401, 23.454], [7.995, 3.918, 19.724], [6.825, 3.858, 18.065], [0.257, 1.904, 17.98], [4.67, 0.822, 18.922], [4.83, 6.857, 16.205], [1.236, 7.892, 14.541], [4.878, 8.511, 17.37], [2.827, 7.403, 21.867], [1.642, 7.595, 17.754], [5.222, 5.651, 23.877], [7.655, 2.563, 14.391], [8.031, 5.654, 23.83], [6.9, 2.189, 20.231], [2.638, 3.954, 19.685], [0.296, 3.904, 22.065], [3.739, 9.755, 16.347], [0.298, 7.404, 22.064], [10.475, 9.153, 23.877], [9.328, 7.403, 23.457], [3.551, 5.92, 18.657], [2.091, 0.764, 17.973], [5.254, 5.232, 17.706], [10.292, 5.639, 16.244], [8.657, 6.33, 16.883], [4.076, 3.901, 23.455], [8.077, 0.403, 21.872], [10.232, 10.42, 17.498], [8.033, 2.155, 23.832], [8.078, 7.402, 21.872], [8.472, 9.678, 16.833], [6.254, 6.966, 18.259], [6.664, 2.153, 22.357], [1.587, 9.211, 20.218], [7.822, 1.151, 17.634], [3.888, 8.786, 19.142], [2.826, 0.403, 21.868], [5.549, 0.403, 22.065], [9.329, 0.402, 23.455], [0.298, 0.403, 22.061], [1.412, 5.655, 22.351], [2.416, 7.422, 19.609], [5.223, 2.152, 23.881], [6.665, 9.153, 22.354], [6.6, 0.515, 19.188], [5.551, 7.402, 22.063], [9.327, 3.902, 23.458], [8.032, 9.155, 23.829], [7.653, 7.304, 19.675], [2.824, 3.903, 21.87], [10.474, 5.653, 23.879], [8.005, 7.52, 12.315], [2.559, 4.341, 11.87], [10.317, 2.022, 13.51], [3.764, 2.104, 17.077], [3.886, 4.388, 16.329], [5.574, 1.279, 13.754], [9.769, 2.294, 16.176], [8.696, 3.207, 12.501], [1.63, 9.451, 16.475], [6.148, 6.555, 14.182], [2.008, 1.311, 13.137], [1.808, 5.609, 16.812], [3.067, 2.725, 14.676], [8.392, 7.932, 15.507], [6.887, 9.213, 20.136], [9.601, 8.398, 13.589], [8.753, 8.123, 18.105], [4.928, 4.616, 13.858], [7.253, 5.137, 15.985], [1.145, 0.657, 15.129]]}, "structure_after_r2SCAN": {"cell_angstrom": [10.5, 10.5, 29.0], "elements": "O O O O O O O O O Si O O Si Si O Si Si Si O O O O O O O Si O O O O O Si O O O O O O O O O O Si Si Si O Si O O O Si O O O Si Si O O Si Si Si O Si O Si Si O O Si O Si Si O Hf O O O O O O O Hf Hf O O O Hf Hf O Hf O O O Hf Hf O Hf O O O Hf O O O O O O Hf O O O O Hf O O Hf O Hf Hf O O O O Hf O Hf O O O O O Hf O Hf Hf O Hf Hf O Hf O Hf O O O O O Y O La O Y Y La Y Y O O O Y O O O O", "tags": "10010001001010111010110111011000110111100011001000000010111011111011000022212112122111212112221111111212121121222111112212211211122222122122212211111111111111111111", "positions_angstrom": [[2.771, 2.734, 9.808], [7.977, 2.748, 6.746], [0.426, 9.484, 7.328], [5.553, 8.903, 13.262], [2.584, 2.646, 5.618], [4.185, 0.449, 6.08], [9.515, 9.741, 5.142], [1.587, 5.679, 9.762], [2.039, 4.202, 7.645], [7.746, 1.691, 7.941], [0.227, 9.813, 12.186], [6.371, 1.012, 7.485], [2.501, 1.226, 9.346], [0.568, 9.525, 5.702], [2.374, 5.416, 14.334], [5.364, 5.209, 9.583], [1.124, 5.08, 11.218], [9.56, 9.828, 8.116], [6.485, 10.309, 10.081], [1.297, 8.131, 5.204], [8.548, 6.134, 10.009], [3.849, 0.383, 9.601], [8.597, 4.931, 5.504], [7.521, 5.13, 12.34], [7.489, 2.206, 9.435], [3.573, 3.312, 11.107], [0.085, 3.268, 6.116], [3.436, 7.392, 12.851], [6.029, 6.382, 10.551], [8.351, 9.051, 7.36], [9.152, 0.88, 7.946], [5.559, 10.349, 6.738], [3.844, 2.084, 12.082], [1.0, 6.401, 12.246], [2.138, 6.81, 7.38], [1.196, 0.74, 10.273], [9.842, 9.375, 9.633], [6.835, 1.79, 11.872], [10.336, 4.177, 11.354], [9.245, 4.48, 8.088], [2.243, 1.184, 7.771], [7.773, 6.522, 7.456], [7.55, 6.35, 11.274], [4.197, 8.817, 12.394], [9.147, 3.828, 6.58], [1.614, 5.299, 5.322], [3.529, 4.154, 14.468], [8.038, 7.598, 5.119], [1.598, 0.23, 5.369], [6.657, 4.666, 8.715], [1.607, 3.85, 6.126], [4.051, 5.562, 8.638], [10.165, 6.702, 6.484], [6.602, 9.758, 5.598], [7.38, 1.06, 10.583], [1.216, 6.734, 6.045], [9.003, 10.356, 14.685], [1.521, 3.374, 17.564], [5.007, 9.752, 9.578], [2.69, 1.112, 6.201], [2.031, 6.802, 13.448], [3.308, 10.098, 12.789], [10.328, 10.424, 10.771], [4.497, 8.731, 10.747], [10.016, 1.177, 14.723], [8.066, 5.465, 8.636], [4.902, 4.035, 10.583], [8.978, 0.844, 10.96], [8.619, 6.443, 6.083], [5.19, 9.317, 7.969], [2.451, 5.576, 8.393], [8.099, 9.102, 5.749], [5.332, 3.752, 21.74], [3.862, 7.253, 23.127], [2.566, 2.006, 23.502], [4.147, 3.385, 18.507], [5.008, 9.002, 23.553], [6.551, 5.413, 19.993], [6.376, 9.504, 17.08], [7.861, 3.754, 21.55], [5.571, 1.875, 15.828], [6.448, 5.502, 22.031], [1.197, 2.005, 22.027], [1.644, 1.935, 19.838], [8.62, 5.553, 18.568], [1.331, 5.484, 19.903], [1.199, 9.004, 22.025], [7.373, 2.666, 16.16], [10.26, 2.002, 23.554], [2.748, 0.044, 19.452], [9.427, 2.734, 18.929], [2.567, 9.007, 23.5], [2.565, 5.508, 23.501], [3.862, 0.252, 23.13], [7.812, 3.781, 19.437], [6.65, 3.722, 17.781], [0.144, 1.763, 17.795], [4.525, 0.65, 18.649], [4.634, 6.76, 15.962], [1.181, 7.811, 14.399], [4.737, 8.424, 17.094], [2.612, 7.254, 21.543], [1.426, 7.428, 17.462], [5.006, 5.502, 23.552], [7.578, 2.538, 14.231], [7.816, 5.505, 23.506], [6.707, 2.058, 19.924], [2.458, 3.823, 19.386], [0.082, 3.755, 21.741], [3.618, 9.67, 16.059], [0.083, 7.255, 21.74], [10.26, 9.004, 23.553], [9.112, 7.254, 23.133], [3.35, 5.755, 18.407], [1.976, 0.624, 17.69], [5.111, 5.128, 17.489], [10.16, 5.435, 15.942], [8.576, 6.216, 16.615], [3.86, 3.752, 23.131], [7.862, 0.254, 21.548], [10.111, 10.287, 17.269], [7.818, 2.006, 23.507], [7.863, 7.253, 21.548], [8.366, 9.551, 16.595], [6.035, 6.898, 18.013], [6.449, 2.004, 22.032], [1.388, 9.074, 19.901], [7.71, 1.0, 17.412], [3.667, 8.642, 18.824], [2.611, 0.254, 21.544], [5.334, 0.254, 21.74], [9.114, 0.253, 23.131], [0.083, 0.254, 21.736], [1.197, 5.506, 22.027], [2.197, 7.274, 19.304], [5.008, 2.003, 23.557], [6.45, 9.004, 22.03], [6.45, 0.364, 18.92], [5.336, 7.253, 21.739], [9.112, 3.753, 23.134], [7.817, 9.006, 23.505], [7.464, 7.169, 19.383], [2.609, 3.754, 21.546], [10.259, 5.504, 23.555], [7.985, 7.623, 12.164], [2.473, 4.303, 11.796], [10.233, 1.997, 13.348], [3.624, 1.986, 16.816], [3.807, 4.268, 16.096], [5.465, 1.133, 13.599], [9.654, 2.176, 15.997], [8.616, 3.207, 12.399], [1.517, 9.332, 16.243], [6.03, 6.454, 14.007], [1.894, 1.208, 12.947], [1.668, 5.45, 16.542], [2.936, 2.629, 14.485], [8.376, 7.838, 15.272], [6.665, 9.056, 19.843], [9.58, 8.375, 13.428], [8.6, 7.994, 17.869], [4.806, 4.511, 13.617], [7.091, 5.121, 15.798], [1.02, 0.54, 14.914]]}, "run_times": ["melt and quench of 2 cells with the learned potential PET-MAD, 64 runs (164 atoms): 2,254 to 5,238 s each on 4 vCPUs (AMD EPYC, Intel Xeon).", "r²SCAN relaxation, 128 runs (164 atoms): 128 to 759 s each on 16 vCPUs (AMD EPYC, Intel Xeon).", "HSE06 single point, 4 runs (164 atoms): 476 to 512 s each on 16 vCPUs (AMD EPYC)."]}